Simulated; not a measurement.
{"formula": "ZrRhAu", "space_group": "I4mm", "property": "Mössbauer parameters", "of": {"nucleus": "197Au"}, "method": {"name": "r²SCAN", "program": "dft", "known_error": "Those of linear gold(I) were 11 to 38% too small, and those of square-planar gold(III) up to 1.9 mm/s off, most of all where the measured one is near zero."}, "notes": ["Spin–orbit coupling is left out, which can move the gradients at and beside Au. In our tests it moved some heavy elements' by next to nothing, and Bi's in Bi₂Se₃ by over half.", "The line was fitted to shifts from −1.47 to +2.45 mm/s, so one outside that range may be further off."], "values": {"sites": {"Au": {"isomer_shift_mm_per_s": null, "quadrupole_splitting_mm_per_s": -2.52, "Vzz_1e21_V_per_m2": -23.8, "asymmetry": 0, "Vzz_axis": "along c (along its bonds to Rh and Zr)"}}}, "structure": {"cell": {"a": 3.444, "c": 8.897}, "sites": [["Zr", "2a", 0, 0, 0], ["Rh", "2a", 0, 0, 0.3546], ["Au", "2a", 0, 0, 0.6756]], "relaxed_in": "r²SCAN", "starting_structure": "a calculated one from the Alexandria database"}, "ground_state": {"method": "r²SCAN", "program": "dft", "energy_above_hull_meV_per_atom": 40, "magnetic_order": "none"}, "notes_on_the_results": {"notes": ["The parameters are for atoms at rest. Velocities are for the γ ray of 77.3 keV. The splitting has the sign of eQVzz, for the ground level's tabulated quadrupole moment Q of +547 mb (Stone, IAEA, INDC(NDS)-0833, 2021).", "At Au the isomer shift comes out as +4.68 mm/s.", "By Löwdin's projections in the DFT code, Au's d orbitals hold 9.58 electrons, and dxy + dx²−y² − (dxz + dyz)/2 − dz² is +0.04, with z along the axis of Vzz. These counts move charge from anions to cations, so they compare only between sites with like neighbours, and to about 0.03 electron. A positive imbalance makes Vzz more positive, but uneven p orbitals, which aren't counted, often outweigh it.", "The isomer shift is against a source in Pt, from the density at the nucleus by a straight line that is fitted to the measured shifts of 12 sites. It misses those by nearly a fifth of their range, so the shift isn't given as a value."]}, "run_times": {"this_property": ["r²SCAN single point with electric field gradients (3 atoms, 19,773 k-points): 54 s on 4 vCPUs (Intel Xeon).", "r²SCAN single point with electric field gradients on a coarser k-mesh as a check (3 atoms, 7,776 k-points): 42 s on 4 vCPUs (Intel Xeon).", "r²SCAN single point (3 atoms, 4,000 k-points): 21 s on 4 vCPUs (AMD EPYC).", "Together these used 7.8 vCPU-minutes."]}}